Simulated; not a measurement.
{"formula": "Sr2Au3", "space_group": "Cmcm", "property": "plasma frequency and Fermi velocity", "method": {"name": "r²SCAN", "program": "The DFT code and BoltzTraP2 26.3.1", "known_error": "In our tests on 28 metals, its plasma frequencies missed the measured ones by 13% in the median and were mostly too high, most of all in the magnets Fe and FeSn, at 1.7 and 2.6 times the measured."}, "notes": ["BoltzTraP2 interpolated the bands from 6930 irreducible k-points. The sums over the Fermi surface are at 300 K, without spin–orbit coupling. The plasma frequency is Drude's, unscreened. All electrons are taken to have one mean free path λ, which isn't calculated. Correlations that make electrons heavier are left out."], "structure": {"cell": {"a": 4.102, "b": 28.784, "c": 4.636}, "sites": [["Sr", "4c", 0, 0.0703, 0.25], ["Sr", "4c", 0, 0.7962, 0.25], ["Au", "4c", 0, 0.3803, 0.25], ["Au", "4c", 0, 0.4751, 0.25], ["Au", "4c", 0, 0.679, 0.25]], "relaxed_in": "r²SCAN", "starting_structure": "a calculated one from the Alexandria database"}, "values": {"plasma_frequency_eV": 3.95, "rms_fermi_velocity_1e5_m_per_s": 6.46, "resistivity_times_mean_free_path_1e-16_ohm_m2": 21.8, "lowest_plasma_frequency_eV": 3.54, "highest_plasma_frequency_eV": 4.36, "resistivity_times_mean_free_path_along_best_axis_1e-16_ohm_m2": 18.1, "resistivity_times_mean_free_path_along_worst_axis_1e-16_ohm_m2": 27.3}, "ground_state": {"method": "r²SCAN", "program": "dft", "energy_above_hull_meV_per_atom": 10, "magnetic_order": "none"}, "notes_on_the_results": {"notes": ["The plasma frequency is 4.36 eV along c, 3.90 along b and 3.54 along a, with a root mean square of 3.95. On their own k-mesh, these sums have 0.39 states per eV and atom at the Fermi level.", "The resistivity times λ is 18.1 × 10⁻¹⁶ Ω m² along c, 22.0 along b and 27.3 along a, with a harmonic mean of 21.8."]}, "run_times": {"this_property": ["r²SCAN single point with band energies, 20 runs (10 atoms, 200 k-points): from 15 s (bands at 81 k-points) to 40 s (bands at 990 k-points) on 16 vCPUs (AMD EPYC), summing to 9.7 min.", "BoltzTraP2, band interpolation and Boltzmann transport, 5 runs (10 atoms, 5 bands): from 5 s (81 irreducible k-points) to 30 s (2,415 irreducible k-points) on 4 vCPUs (AMD EPYC), summing to 56 s.", "BoltzTraP2, band interpolation and Boltzmann transport (10 atoms, 5 bands, 6,930 irreducible k-points): 3.4 min on 32 vCPUs (Intel Xeon).", "Together these used 4.4 vCPU-hours."]}}